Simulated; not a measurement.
{"material": "Hf0.5Zr0.5O2 with Sc on 6.25% of the cation sites and P on 6.25% of the cation sites, stress-free", "wanted": "its permittivity, stiffness and piezoelectric constants", "series": ["Hf0.5Zr0.5O2 with 2 Sc on cation sites and 2 X on cation sites, in a cell of 32 formula units, stress-free: the element X changes", "Hf0.5Zr0.5O2 with 2 X on cation sites and 2 P on cation sites, in a cell of 32 formula units, stress-free: the element X changes", "Hf0.5Zr0.5O2 with n Sc on cation sites and n P on cation sites, in a cell of 32 formula units, stress-free: the number n changes", "Fluorite oxides with 2 Sc on cation sites and 2 P on cation sites, in a cell of 32 formula units, stress-free: the host changes"], "method": "Plane-wave PAW DFT in our DFT code, at 0 K, in a neutral periodic cell of 32 formula units, Hf14Zr14Sc2P2O64, with a smooth cutoff centred at 570 eV (510 in HSE06). Structures were searched with the learned potential PET-MAD, and relaxed on the forces of r²SCAN+rVV10. The cations are in one fixed quasi-random arrangement. The search for the tetragonal phase leans against forms in which Hf and Zr lose their eighth bond, so such a form can lie lower. The cell's edges are relaxed and its angles held, but for the monoclinic one. Values in r²SCAN, PBEsol, LDA and HSE06 are each relaxed again in that functional, on its own lattice. Gaps are between the last filled and the first empty level on four k-points that include Γ, after a search for lower electronic states. Optical permittivities and Born charges are by perturbation theory, on k-points that our DFT code refines. The ions' harmonic response, the stiffness and the Berry phases are by finite differences on the k-point (¼, ¼, ¼), and in HSE06 on those four points.", "definitions": "Permittivities are relative and at fixed strain, stiffnesses are at fixed field, and piezoelectric constants are the proper ones. All are those of one domain, with no part from moving walls, hopping defects or a change of phase. Axes 1, 2 and 3 are x, y and z, which lie along or near each cell's a, b and c. In the polar phase a is the long axis, and c points along the polarisation as counted from the fluorite structure. The tetragonal phase has a cell like the fluorite's, and its fourfold axis is that of its largest shift, which is usually a. d33f is along c, with the plane across it clamped. A mean is a third of the trace. The effective polar frequency is that at which one vibration with all the Born charges' strength would give the ions' part of the permittivity. The shifts are means along axis 3, for a field or a strain along it, and linearity is tested only there. Coordinations are Hoppe's effective ones.", "known_errors": ["Mean errors of r²SCAN+rVV10 against measurements at room temperature, with marks that were set beforehand: monoclinic and polar fluorites' static permittivity, 17% on 4 values (mark 25%); bulk yttria-stabilised zirconia's static permittivity, 21% on 4 values (mark 20%) and 44% on 1 change with doping, which misses; doped tetragonal and cubic films' static permittivity, 41% on 6 values (mark 25%), which misses; yttria-stabilised zirconia's optical permittivity, 9% on 1 value (mark 10%).", "For HfO2 and its alloys alone, the sizes were off by these amounts: static permittivity −31 to +145% (8 values).", "For ZrO2 and its alloys alone, the sizes were off by these amounts: static permittivity −11 to +27% (6 values); optical permittivity +9% (1 value).", "Laboratories differ by up to about half on these permittivities. Stiffnesses, piezoelectric constants, strained films and uncompensated vacancies weren't checked against measurements.", "Against denser k-meshes, in one or two doped cells, the semilocal permittivities, stiffnesses and e33 moved by 0.2% at most, and the shears' e by under 2%, but the one k-point splits tetragonal HfO2's two equal principal values by up to 6%.", "In 16 polar cells VASP, along our DFT code's patterns of shifts, differed on average by 2.9% in the ions' part of ε33, 3.7% in e33 and 0.6% in C33.", "In 3 doped hafnias, the standard deviation between two or three quasi-random arrangements was 0 to 2% in the monoclinic phase's mean static permittivity, 1 to 5% in the polar one's, 18 to 39% in the tetragonal one's and 7 to 43% in e33.", "In 5 doped zirconias, the standard deviation between two or three quasi-random arrangements was 0 to 1% in the monoclinic phase's mean static permittivity, 1 to 10% in the polar one's, 2 to 7% in the tetragonal one's and 3 to 32% in e33."], "doubts": ["Some of these results are doubtful; see the notes after them."], "phases": {"polar orthorhombic (Pca2₁)": {"mean_static_permittivity": {"r²SCAN+rVV10": 24.4, "PBEsol": 25.0, "LDA": 23.4, "HSE06": 29.9}, "static_permittivity_11_22_33": {"r²SCAN+rVV10": [22.7, 24.3, 26.0], "PBEsol": [22.6, 25.4, 27.1], "LDA": [20.8, 23.8, 25.7], "HSE06": [32.4, 29.8, 27.6]}, "mean_optical_permittivity": {"r²SCAN+rVV10": 4.77, "PBEsol": 5.19, "LDA": 5.2, "HSE06": 4.43}, "e33_C_per_m2": {"r²SCAN+rVV10": -0.55, "PBEsol": -0.46, "LDA": -0.7, "HSE06": -0.13}, "e31_C_per_m2": {"r²SCAN+rVV10": -0.87, "PBEsol": -0.82, "LDA": -0.48, "HSE06": -1.15}, "e32_C_per_m2": {"r²SCAN+rVV10": -1.4, "PBEsol": -1.33, "LDA": -1.35, "HSE06": -1.25}, "e15_C_per_m2": {"r²SCAN+rVV10": 0.31, "PBEsol": 0.15, "LDA": 0.19, "HSE06": 0.98}, "e24_C_per_m2": {"r²SCAN+rVV10": 0.84, "PBEsol": 0.81, "LDA": 0.81, "HSE06": 1.12}, "d33_pm_per_V": {"r²SCAN+rVV10": 0.5, "PBEsol": 0.7, "LDA": -0.5, "HSE06": 3.1}, "d31_pm_per_V": {"r²SCAN+rVV10": -0.9, "PBEsol": -0.9, "LDA": 0.8, "HSE06": -2.3}, "d32_pm_per_V": {"r²SCAN+rVV10": -3.9, "PBEsol": -4.0, "LDA": -4.0, "HSE06": -3.8}, "d15_pm_per_V": {"r²SCAN+rVV10": 5.3, "PBEsol": 2.7, "LDA": 2.8, "HSE06": 29.5}, "d24_pm_per_V": {"r²SCAN+rVV10": 10.3, "PBEsol": 10.6, "LDA": 9.9, "HSE06": 18.4}, "d33f_pm_per_V": {"r²SCAN+rVV10": -1.37, "PBEsol": -1.18, "LDA": -1.82, "HSE06": 0.51}, "C11_C22_C33_GPa": {"r²SCAN+rVV10": [342, 351, 345], "PBEsol": [328, 335, 331], "LDA": [359, 355, 351], "HSE06": [313, 350, 334]}, "C23_C13_C12_GPa": {"r²SCAN+rVV10": [134, 109, 139], "PBEsol": [130, 108, 135], "LDA": [139, 123, 153], "HSE06": [126, 91, 121]}, "C44_C55_C66_GPa": {"r²SCAN+rVV10": [82, 70, 103], "PBEsol": [77, 67, 101], "LDA": [82, 74, 112], "HSE06": [78, 53, 84]}, "Hill_bulk_and_shear_moduli_GPa": {"r²SCAN+rVV10": [199, 93], "PBEsol": [192, 88], "LDA": [210, 95], "HSE06": [181, 81]}, "gap_eV": {"r²SCAN+rVV10": 4.25, "PBEsol": 3.69, "LDA": 3.7, "HSE06": 5.43}, "lattice_constants_A": {"r²SCAN+rVV10": [5.251, 5.007, 5.073], "PBEsol": [5.243, 5.003, 5.066], "LDA": [5.194, 4.964, 5.022], "HSE06": [5.259, 5.015, 5.085]}, "no_value": {"r²SCAN": "It distorted past our own limits for counting it as that phase, or changed its variant. It ended 0.28 Å rms from the pure polar phase, with 5 atoms over 0.7 Å from its sites, and 16% of the way to the Pbcn phase."}, "what_explains_them_in_r²SCAN+rVV10": {"volume_per_cation_site_A3": 33.34, "density_g_per_cm3": 7.707, "by_element": {"Sc": {"coordination": 6.2, "bond_A": 2.128, "bader_charge_e": 2.13, "mean_born_charge_e": 4.02, "shift_against_O_pm_per_MV_per_cm": 0.8, "shift_against_O_pm_per_percent_of_strain": -4.2}, "Hf": {"coordination": 6.5, "bond_A": 2.121, "bader_charge_e": 2.73, "mean_born_charge_e": 5.21, "shift_against_O_pm_per_MV_per_cm": 0.95, "shift_against_O_pm_per_percent_of_strain": -3.66}, "Zr": {"coordination": 6.5, "bond_A": 2.137, "bader_charge_e": 2.69, "mean_born_charge_e": 5.31, "shift_against_O_pm_per_MV_per_cm": 0.99, "shift_against_O_pm_per_percent_of_strain": -3.83}, "P": {"coordination": 4.2, "bond_A": 1.609, "bader_charge_e": 3.77, "mean_born_charge_e": 4.3, "shift_against_O_pm_per_MV_per_cm": -0.19, "shift_against_O_pm_per_percent_of_strain": 13.89}, "O": {"coordination": 3.0, "bond_A": 2.056, "bader_charge_e": -1.37, "mean_born_charge_e": -2.56}}, "largest_shear_stress_that_the_held_shape_leaves_GPa": 1.4, "anions'_mean_polar_shift_A": 0.245, "effective_polar_frequency_per_cm": 296, "ions'_part_of_the_permittivity_33": {"linear": 21.3, "between fields of ±1 MV/cm": 21.4}, "with_the_ions_clamped": {"e33_C_per_m2": 0.52, "C33_GPa": 427}, "ions'_part_of_e33_C_per_m2": {"linear": -1.07, "between strains of ±0.5%": -4.0}}}, "tetragonal (P4₂/nmc)": {"mean_static_permittivity": {"r²SCAN+rVV10": 37.0, "r²SCAN": 31.8, "PBEsol": 32.3, "LDA": 39.0, "HSE06": 28.1}, "static_permittivity's_principal_values": {"r²SCAN+rVV10": [25.0, 33.6, 52.6], "r²SCAN": [22.2, 33.8, 39.3], "PBEsol": [23.2, 33.6, 40.1], "LDA": [23.9, 38.5, 54.6], "HSE06": [21.5, 29.4, 33.5]}, "mean_optical_permittivity": {"r²SCAN+rVV10": 4.75, "r²SCAN": 4.71, "PBEsol": 5.15, "LDA": 5.17, "HSE06": 4.4}, "gap_eV": {"r²SCAN+rVV10": 4.57, "r²SCAN": 4.65, "PBEsol": 4.14, "LDA": 4.16, "HSE06": 5.85}, "lattice_constants_A": {"r²SCAN+rVV10": [5.18, 5.084, 5.059], "r²SCAN": [5.197, 5.101, 5.076], "PBEsol": [5.167, 5.084, 5.058], "LDA": [5.115, 5.039, 5.013], "HSE06": [5.184, 5.1, 5.074]}, "share_of_Hf_and_Zr_with_eight_bonds_of_those_that_vacancies_allow": {"r²SCAN+rVV10": 0.43, "r²SCAN": 0.5, "PBEsol": 0.5, "LDA": 0.61, "HSE06": 0.46}, "no_value": {"r²SCAN+rVV10": "It's unstable against some strain, so nothing that rests on its stiffness is given."}, "what_explains_them_in_r²SCAN+rVV10": {"volume_per_cation_site_A3": 33.3, "density_g_per_cm3": 7.716, "by_element": {"Sc": {"coordination": 6.4, "bond_A": 2.156, "bader_charge_e": 2.14, "mean_born_charge_e": 4.01, "shift_against_O_pm_per_MV_per_cm": 9.1}, "Hf": {"coordination": 6.3, "bond_A": 2.118, "bader_charge_e": 2.73, "mean_born_charge_e": 5.26, "shift_against_O_pm_per_MV_per_cm": 3.66}, "Zr": {"coordination": 6.4, "bond_A": 2.138, "bader_charge_e": 2.7, "mean_born_charge_e": 5.34, "shift_against_O_pm_per_MV_per_cm": 3.59}, "P": {"coordination": 4.0, "bond_A": 1.56, "bader_charge_e": 3.87, "mean_born_charge_e": 4.06, "shift_against_O_pm_per_MV_per_cm": -5.63}, "O": {"coordination": 3.0, "bond_A": 2.056, "bader_charge_e": -1.38, "mean_born_charge_e": -2.57}}, "largest_shear_stress_that_the_held_shape_leaves_GPa": 0.7, "anions'_mean_tetragonal_shift_along_a_b_c_A": [0.29, 0.11, 0.0], "effective_polar_frequency_per_cm": 230, "ions'_part_of_the_permittivity_33": {"linear": 46.0, "between fields of ±1 MV/cm": 75.6}}}, "monoclinic (P2₁/c)": {"mean_static_permittivity": {"r²SCAN+rVV10": 18.5, "r²SCAN": 19.1, "PBEsol": 19.4, "LDA": 18.2, "HSE06": 18.6}, "static_permittivity's_principal_values": {"r²SCAN+rVV10": [15.8, 18.4, 21.3], "r²SCAN": [16.3, 18.9, 22.1], "PBEsol": [16.7, 19.3, 22.2], "LDA": [15.7, 18.3, 20.7], "HSE06": [15.9, 18.4, 21.5]}, "mean_optical_permittivity": {"r²SCAN+rVV10": 4.55, "r²SCAN": 4.53, "PBEsol": 4.94, "LDA": 4.96, "HSE06": 4.23}, "Hill_bulk_and_shear_moduli_GPa": {"r²SCAN+rVV10": [197, 83]}, "gap_eV": {"r²SCAN+rVV10": 4.24, "r²SCAN": 4.26, "PBEsol": 3.72, "LDA": 3.7, "HSE06": 5.46}, "lattice_constants_A": {"r²SCAN+rVV10": [5.339, 5.162, 5.129], "r²SCAN": [5.356, 5.178, 5.138], "PBEsol": [5.327, 5.156, 5.132], "LDA": [5.276, 5.108, 5.096], "HSE06": [5.35, 5.181, 5.127]}, "what_explains_them_in_r²SCAN+rVV10": {"angles_deg": [90.0, 90.0, 99.0], "volume_per_cation_site_A3": 34.9, "density_g_per_cm3": 7.364, "by_element": {"Sc": {"coordination": 5.6, "bond_A": 2.096, "bader_charge_e": 2.12, "mean_born_charge_e": 3.98, "shift_against_O_pm_per_MV_per_cm": 0.64}, "Hf": {"coordination": 6.5, "bond_A": 2.116, "bader_charge_e": 2.72, "mean_born_charge_e": 5.18, "shift_against_O_pm_per_MV_per_cm": 0.6}, "Zr": {"coordination": 6.4, "bond_A": 2.132, "bader_charge_e": 2.68, "mean_born_charge_e": 5.22, "shift_against_O_pm_per_MV_per_cm": 0.63}, "P": {"coordination": 4.0, "bond_A": 1.554, "bader_charge_e": 3.86, "mean_born_charge_e": 4.04, "shift_against_O_pm_per_MV_per_cm": -0.13}, "O": {"coordination": 3.0, "bond_A": 2.049, "bader_charge_e": -1.37, "mean_born_charge_e": -2.52}}, "largest_shear_stress_that_the_held_shape_leaves_GPa": 2.1, "effective_polar_frequency_per_cm": 341, "ions'_part_of_the_permittivity_33": {"linear": 14.4, "between fields of ±1 MV/cm": 14.4}}}}, "changes": {"from": "Hf0.5Zr0.5O2, stress-free", "the polar phase's mean static permittivity": {"r²SCAN+rVV10": 1.5, "PBEsol": 0.8, "LDA": 0.7, "HSE06": 7.2, "methods_agree_on_the_sign": "yes"}, "the polar phase's e33, in C/m²": {"r²SCAN+rVV10": 0.97, "PBEsol": 0.98, "LDA": 0.91, "HSE06": 1.22, "methods_agree_on_the_sign": "yes"}, "the polar phase's d33 with its plane clamped, in pm/V": {"r²SCAN+rVV10": 2.51, "PBEsol": 2.64, "LDA": 2.34, "HSE06": 3.83, "methods_agree_on_the_sign": "yes"}, "the tetragonal phase's mean static permittivity": {"r²SCAN+rVV10": -23.2, "r²SCAN": -45.5, "PBEsol": -31.1, "LDA": -7.2, "HSE06": -34.8, "methods_agree_on_the_sign": "yes"}, "the monoclinic phase's mean static permittivity": {"r²SCAN+rVV10": 0.0, "r²SCAN": 0.3, "PBEsol": 0.0, "LDA": -0.3, "HSE06": 0.5, "methods_agree_on_the_sign": "no"}}, "r²SCAN+rVV10_structure_of_the_polar_phase": {"cell_A": [[10.501, 0.0, 0.0], [0.0, 10.014, 0.0], [0.0, 0.0, 10.146]], "fractional_positions": {"Sc": "0.9824 0.9856 0.9964; 0.4751 0.5013 0.4932", "Hf": "0.9804 0.9950 0.5009; 0.0108 0.7583 0.2534; 0.9944 0.4891 0.5014; 0.0191 0.2543 0.7525; 0.7272 0.7723 0.4944; 0.7447 0.2816 0.5243; 0.5039 0.7467 0.7356; 0.5151 0.7624 0.2513; 0.4797 0.4818 0.0185; 0.5168 0.2604 0.7681; 0.2587 0.9929 0.2411; 0.2254 0.7495 0.0024; 0.2374 0.7648 0.4981; 0.2299 0.2493 0.0056", "Zr": "0.0183 0.7618 0.7481; 0.9792 0.4768 0.0027; 0.0161 0.2538 0.2526; 0.7688 0.9881 0.7520; 0.7656 0.9940 0.2432; 0.7348 0.7512 0.0052; 0.7592 0.4866 0.2677; 0.7425 0.2574 0.0000; 0.4797 0.9714 0.9917; 0.4930 0.0117 0.5042; 0.2645 0.9908 0.7517; 0.2728 0.4883 0.7593; 0.2625 0.4901 0.2572; 0.2402 0.2626 0.5028", "P": "0.7724 0.5464 0.7192; 0.5301 0.2238 0.2069", "O": "0.8655 0.8388 0.8725; 0.8807 0.8543 0.6208; 0.8653 0.8573 0.3732; 0.8752 0.8460 0.1271; 0.9027 0.5615 0.7957; 0.8139 0.5975 0.5787; 0.9271 0.5898 0.3296; 0.8070 0.5750 0.0638; 0.8847 0.3240 0.8889; 0.9062 0.3524 0.6194; 0.8687 0.3494 0.3804; 0.8783 0.3542 0.1357; 0.9388 0.0758 0.8060; 0.8140 0.0930 0.5641; 0.9262 0.0895 0.3206; 0.8125 0.0809 0.0636; 0.6107 0.8694 0.8693; 0.6307 0.9055 0.6212; 0.6159 0.9067 0.3723; 0.6275 0.8923 0.1209; 0.6873 0.6460 0.7946; 0.5692 0.6683 0.5621; 0.6842 0.6708 0.3166; 0.5675 0.6499 0.0788; 0.6033 0.3744 0.9110; 0.6927 0.4194 0.6881; 0.6408 0.4217 0.4215; 0.6121 0.3676 0.1636; 0.6830 0.1514 0.8269; 0.5751 0.1835 0.5800; 0.6612 0.1743 0.2886; 0.5568 0.1503 0.0716; 0.3588 0.8461 0.8698; 0.3875 0.8677 0.6200; 0.3674 0.8798 0.3714; 0.3789 0.8426 0.1215; 0.4374 0.5880 0.8372; 0.3242 0.6142 0.5958; 0.4251 0.6030 0.3196; 0.3092 0.5750 0.0712; 0.3636 0.3499 0.8896; 0.4005 0.3666 0.6405; 0.3532 0.3781 0.3923; 0.3960 0.3244 0.1454; 0.4360 0.0862 0.8200; 0.3260 0.0980 0.5714; 0.4416 0.1296 0.2958; 0.3123 0.0746 0.0599; 0.1178 0.8892 0.8765; 0.1337 0.8920 0.6263; 0.1125 0.8967 0.3757; 0.1317 0.8836 0.1292; 0.1653 0.6480 0.8296; 0.0691 0.6605 0.5713; 0.1790 0.6591 0.3279; 0.0582 0.6518 0.0743; 0.1181 0.3911 0.8780; 0.1450 0.3965 0.6269; 0.1120 0.3926 0.3762; 0.1329 0.3876 0.1278; 0.1863 0.1590 0.8229; 0.0729 0.1550 0.5704; 0.1859 0.1582 0.3217; 0.0664 0.1512 0.0756"}}, "notes_on_the_results": {"doubts": ["The polar phase's softest strain has a modulus of 67 GPa in r²SCAN+rVV10, 65 GPa in PBEsol, 72 GPa in LDA and 43 GPa in HSE06, so the constants d that involve it are uncertain.", "The polar phase's ions don't respond linearly to strains of ±0.5% in r²SCAN+rVV10, so its linear values may hold only for much smaller ones.", "The methods disagree widely on the polar phase's e33, in C/m²: from -0.7 to -0.13.", "In every method the tetragonal cell has distorted with the cell's own period, and only 43 to 61% of the Hf and Zr that could have eight bonds keep them. That can halve its permittivity.", "In r²SCAN+rVV10 the tetragonal cell would deform if it were wholly free, so its permittivity is only that of a held cell. The other methods weren't tested for that.", "The tetragonal phase's ions don't respond linearly to fields of ±1 MV/cm in r²SCAN+rVV10, so its linear values may hold only for much smaller ones."]}, "run_times": ["one phase's search with PET-MAD, and its r²SCAN+rVV10 relaxations in our DFT code, 6 runs (96 atoms): 272 to 756 s each on 8 vCPUs (AMD EPYC, Intel Xeon).", "r²SCAN+rVV10 relaxations and responses to fields and strains, for 3 phases, in our DFT code (96 atoms): 4,768 s on 16 vCPUs (Intel Xeon).", "the phases relaxed again in r²SCAN, in our DFT code, with steps from PET-MAD (96 atoms): 319 s on 8 vCPUs (Intel Xeon).", "r²SCAN relaxations and responses to fields and strains, for 2 phases, in our DFT code (96 atoms): 2,641 s on 16 vCPUs (Intel Xeon).", "the phases relaxed again in PBEsol, in our DFT code, with steps from PET-MAD (96 atoms): 213 s on 8 vCPUs (Intel Xeon).", "PBEsol relaxations and responses to fields and strains, for 3 phases, in our DFT code (96 atoms): 2,267 s on 16 vCPUs (Intel Xeon).", "the phases relaxed again in LDA, in our DFT code, with steps from PET-MAD (96 atoms): 127 s on 8 vCPUs (AMD EPYC).", "LDA relaxations and responses to fields and strains, for 3 phases, in our DFT code (96 atoms): 2,302 s on 16 vCPUs (Intel Xeon).", "HSE06 relaxations and responses to fields and strains, for 3 phases, in our DFT code (96 atoms): 517 s on one H100."]}